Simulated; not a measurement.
{"guest": "S", "face": "RuAl(110)", "about": "S on the face and between the atoms under it. That bears on whether it gathers at the face of a growing film of RuAl, or is buried in it. The face was cut from the crystal with a = 2.99 Å, with Al and Ru outermost. In r²SCAN+rVV10 a thinner clean slab has a lower magnetic state, which isn't used.", "coverage": "1 S atom in the cell, or 1.3 on each nm²", "method": "Plane-wave PAW DFT in VASP 6.6.1, with its usual datasets at 450 eV. rev-vdW-DF2 made the structures, from the proposals of the learned potential PET-MAD. RPBE, BEEF-vdW and r²SCAN+rVV10 are single points on those, with all lengths scaled to each one's own lattice. The face is an ideal one, in a small cell with no other defect, and energies are electronic unless they say otherwise. The slab is Al36Ru36, 10.6 Å thick with its lowest 24 atoms held, in a cell of 0.76 nm² by 24.1 Å. Its k-mesh is 3×3 for structures and 4×4 shifted for energies, which are extrapolated from a Gaussian smearing of 0.2 eV, and have a dipole correction. The slab's runs have no spin, and each state was tested for a magnet from one start in rev-vdW-DF2. Against rev-vdW-DF2's, lengths are +1.0% in RPBE, +0.6% in BEEF-vdW, -0.4% in r²SCAN+rVV10. A depth is measured from the surface that a ball of radius 4 Å traces as it rolls over the film's nuclei. An atom is on the face where that is negative, shallow down to 2.15 Å, and deep from there to 4.3 Å.", "search": "PET-MAD relaxed 112 starts of the atom, on the face and under it, and found 8 minima that leave the other atoms on their sites. DFT relaxed the lowest few of each zone, and also started in up to three shallow holes where PET-MAD has no minimum. A zone's state is the lowest that ended there. Any structure in which whole planes of the film had slid was set aside, even if lower, since these values are for the unfaulted film. PET-MAD then tried 68 bands between near minima, and 48 pushes of the atom. A top is the highest saddle that DFT converged on the lowest route that was found between two states, and was followed down on both sides. A route may begin at any site on the face whose depth is less than −0.8 Å, since moves along the face are taken to be easier. A lower state or route may exist, and a hop this near the face needn't have the bulk's barrier. Last, as a test, each buried state with a film atom over 0.6 Å off its clean site was shaken at random, by about 0.08 Å an atom, and relaxed again. One such shake can miss an unstable state.", "known_errors": ["Our check against measurements, mostly quoted ones, had only lone atoms in pure metals, with no halogen and only two on a lattice site. It added the interstitials' zero-point energies. For the deepest H's energy against the enthalpy of solution in the bulk, in 14 cases (H), rev-vdW-DF2 was off by a mean 0.11 eV (24% of their mean size), and by 21% in the changes between them, which met our mark. The first figure is 42% in RPBE, 52% in BEEF-vdW and 23% in r²SCAN+rVV10. For the face's state against the deepest, beside the enthalpy of segregation, in 15 cases (C, S, Si and H), rev-vdW-DF2 was off by a mean 0.29 eV (23% of their mean size), and by 56% in the changes between them, which missed our mark. The first figure is 25% in RPBE, 25% in BEEF-vdW and 30% in r²SCAN+rVV10. Those on a lattice site were off by 0.70 eV (50%) and 0.75 eV (79%), against measurements that we had marked beforehand as weak.", "For the barriers against measured ones, most of which are of diffusion in the bulk and were set beside the inner hop's, in 15 cases (C, H, N and O), rev-vdW-DF2 was off by a mean 0.24 eV (18% of their mean size), and by 34% in the changes between them, which missed our mark. The first figure is 17% in RPBE, 19% in BEEF-vdW and 19% in r²SCAN+rVV10.", "In random samples, the differences between a case's states and tops moved by a mean 0.01 eV (1% of their mean size) and at most 0.10 eV, in 174 cases, with two more k-points each way in rev-vdW-DF2. Lone atoms' formation energies then moved by a mean 0.01 eV (1% of their mean size) and at most 0.14 eV, in 171 cases. The Bader charges' grid wasn't tested.", "Our DFT code, a second code with its own datasets, differed on the energies between states and tops by a mean 0.02 eV (1% of their mean size) and at most 0.14 eV, in 122 cases, and in r²SCAN+rVV10 by a mean 0.02 eV (1% of their mean size) and at most 0.15 eV, in 122 cases. It didn't repeat the formation energies.", "On lattice sites, a larger slab moved those differences in rev-vdW-DF2 by a mean 0.11 eV (13% of their mean size) and at most 0.53 eV, in 18 cases, and the formation energies by a mean 0.09 eV (5% of their mean size) and at most 0.59 eV, in 20 cases.", "Between the atoms, a larger slab moved those differences in rev-vdW-DF2 by a mean 0.08 eV (4% of their mean size) and at most 0.37 eV, in 9 cases, and the formation energies by a mean 0.05 eV (4% of their mean size) and at most 0.20 eV, in 9 cases.", "With three times the starts, on the same potential, 1 of 119 states and 1 of 15 tops were new or over 0.05 eV lower."], "states": {"on the face": {"formation_energy_eV": {"from": "H2S less H2, in the gas", "rev-vdW-DF2": -2.25, "RPBE": -1.75, "BEEF-vdW": -2.0, "r²SCAN+rVV10": -2.28, "range": "0.53 eV, 26% of their mean size", "signs": "agree"}, "in_rev-vdW-DF2": {"depth_Å": -1.96, "height_over_the_clean_face's_outermost_atoms_Å": 1.67, "nearest_neighbours_Å": {"Ru": [2.29, 2.29], "Al": [2.38]}, "bader_charge_e": -0.73, "largest_move_of_a_film_atom_Å": 0.12, "strain_energy_of_the_film_without_its_guests_on_the_structures_mesh_eV": 0.14, "wavenumbers_cm-1": "128 252 323", "it_and_its_neighbours_Å": "S 0.00 0.00 1.67; Ru 0.01 -1.62 0.05; Ru -1.02 1.26 0.05; Al 1.61 0.58 0.02"}}, "shallow": {"formation_energy_eV": {"from": "H2S less H2, in the gas", "rev-vdW-DF2": 2.82, "RPBE": 3.33, "BEEF-vdW": 3.08, "r²SCAN+rVV10": 3.11, "range": "0.51 eV, 17% of their mean size", "signs": "agree"}, "energy_over_that_on_the_face_eV": {"rev-vdW-DF2": 5.07, "RPBE": 5.08, "BEEF-vdW": 5.08, "r²SCAN+rVV10": 5.39, "range": "0.32 eV, 6% of their mean size", "signs": "agree"}, "in_rev-vdW-DF2": {"depth_Å": 2.11, "height_over_the_clean_face's_outermost_atoms_Å": -2.13, "nearest_neighbours_Å": {"Al": [2.09, 2.09], "Ru": [2.22, 2.22, 2.22, 2.23]}, "bader_charge_e": -1.17, "largest_move_of_a_film_atom_Å": 0.61, "strain_energy_of_the_film_without_its_guests_on_the_structures_mesh_eV": 3.31, "wavenumbers_cm-1": "401 423 466", "it_and_its_neighbours_Å": "S 0.00 0.00 -2.13; Al 0.72 -1.95 -1.96; Al -0.71 1.96 -1.96; Ru 0.00 0.00 -4.35; Ru -2.09 -0.74 -2.05; Ru 2.09 0.74 -2.05; Ru 0.00 0.00 0.09"}}, "deep": {"formation_energy_eV": {"from": "H2S less H2, in the gas", "rev-vdW-DF2": 2.13, "RPBE": 2.67, "BEEF-vdW": 2.45, "r²SCAN+rVV10": 2.45, "range": "0.54 eV, 22% of their mean size", "signs": "agree"}, "energy_over_that_on_the_face_eV": {"rev-vdW-DF2": 4.38, "RPBE": 4.42, "BEEF-vdW": 4.44, "r²SCAN+rVV10": 4.73, "range": "0.35 eV, 8% of their mean size", "signs": "agree"}, "in_rev-vdW-DF2": {"depth_Å": 2.86, "height_over_the_clean_face's_outermost_atoms_Å": -2.88, "nearest_neighbours_Å": {"Al": [2.11, 2.27], "Ru": [2.21, 2.21, 2.24, 2.24]}, "bader_charge_e": -1.08, "largest_move_of_a_film_atom_Å": 1.09, "strain_energy_of_the_film_without_its_guests_on_the_structures_mesh_eV": 3.51, "wavenumbers_cm-1": "397 414 471", "it_and_its_neighbours_Å": "S 0.00 0.00 -2.88; Al -1.16 -0.42 -1.17; Ru -0.18 -1.72 -4.25; Ru -1.23 1.22 -4.25; Ru 0.79 1.92 -2.03; Ru 1.83 -0.98 -2.03; Al 1.54 0.54 -4.45"}}}, "barriers": {"rates": "By transition-state theory for one atom, at kT/h over the highest in free energy of the top and the two states, with no tunnelling or count of equivalent paths. Only that atom vibrates, harmonically and as in rev-vdW-DF2, with modes under 50 cm⁻¹ raised to that. At a top it has the two modes across its own motion.", "°C": [200, 300, 400], "from the face to the shallow state": "Unknown, which doesn't show that it's high. The path has a hump, at which no saddle was found.", "from the shallow state to the deep state": {"route": "PET-MAD's route has 2 saddles, of which DFT tried the highest 2. DFT tried the tops of 3 routes.", "inward": {"no_single_barrier_or_rate": "In rev-vdW-DF2 on the structures' mesh, the route passes a minimum 1.33 eV under this state, at a depth of 2.0 Å, from which it has to climb 0.95 eV. That minimum would hold the atom, and the top's height wouldn't give the time that this way takes.", "top_over_this_state_eV": {"rev-vdW-DF2": 0.07, "RPBE": 0.08, "BEEF-vdW": 0.08, "r²SCAN+rVV10": 0.14, "range": "0.07 eV, of values near zero"}}, "outward": {"no_single_barrier_or_rate": "In rev-vdW-DF2 on the structures' mesh, the route passes a minimum 0.63 eV under this state, at a depth of 2.0 Å, from which it has to climb 1.43 eV. That minimum would hold the atom, and the top's height wouldn't give the time that this way takes.", "top_over_this_state_eV": {"rev-vdW-DF2": 0.76, "RPBE": 0.73, "BEEF-vdW": 0.72, "r²SCAN+rVV10": 0.8, "range": "0.08 eV, 11% of their mean size"}}, "top_in_rev-vdW-DF2": {"depth_Å": 2.11, "height_over_the_clean_face's_outermost_atoms_Å": -2.24, "nearest_neighbours_Å": {"Al": [2.09, 2.29], "Ru": [2.17, 2.2, 2.25, 2.29]}, "bader_charge_e": -1.05, "largest_move_of_a_film_atom_Å": 1.22, "strain_energy_of_the_film_without_its_guests_on_the_structures_mesh_eV": 3.99, "wavenumbers_cm-1": "397 451", "it_and_its_neighbours_Å": "S 0.00 0.00 -2.24; Al -0.82 1.70 -1.34; Ru 0.13 -0.57 -4.33; Ru 2.19 0.21 -2.07; Ru -1.89 -1.21 -2.08; Al 0.69 -2.17 -2.09; Ru 0.13 -0.53 -0.02"}, "minima_on_its_two_sides_in_rev-vdW-DF2": {"outer": {"is": "shallow", "depth_Å": 2.09, "eV_against_the_top_on_the_structures_mesh": -0.09}, "inner": {"is": "with one of the film's atoms moved by over 1.5 Å", "depth_Å": 2.0, "eV_against_the_top_on_the_structures_mesh": -1.43}}}}, "doubts": ["Some of these results are doubtful; see the notes after them."], "notes_on_the_results": {"doubts": ["The shallow state isn't the lowest that was found. A structure with one of the film's atoms moved by over 1.5 Å lies 3.37 eV lower, in rev-vdW-DF2 on the structures' mesh, and such structures weren't sought for themselves.", "The deep state isn't the lowest that was found. A structure with one of the film's atoms moved by over 1.5 Å lies 0.47 eV lower, in rev-vdW-DF2 on the structures' mesh, and such structures weren't sought for themselves."]}, "run_times": ["rev-vdW-DF2 single points on a crystal at several volumes in VASP (2 atoms): 379 s on 16 vCPUs (AMD EPYC).", "RPBE single points on a crystal at several volumes in VASP (2 atoms): 29 s on 16 vCPUs (AMD EPYC).", "BEEF-vdW single points on a crystal at several volumes in VASP (2 atoms): 378 s on 16 vCPUs (AMD EPYC).", "r²SCAN+rVV10 single points on a crystal at several volumes in VASP (2 atoms): 96 s on 16 vCPUs (AMD EPYC).", "a search with the learned potential PET-MAD, 5 runs (72 to 73 atoms): 37 to 5,449 s each on 16 vCPUs (AMD EPYC, Intel Xeon).", "rev-vdW-DF2 relaxation of a slab in VASP, with the learned potential PET-MAD choosing the steps, 13 runs (72 to 73 atoms): 652 to 3,638 s each on 16 vCPUs (AMD EPYC, Intel Xeon).", "rev-vdW-DF2 single point on a slab in VASP, with Bader's charges by critic2, 5 runs (72 to 73 atoms): 548 to 1,119 s each on 16 vCPUs (AMD EPYC, Intel Xeon).", "RPBE, BEEF-vdW and r²SCAN+rVV10 single points on a slab in VASP, 5 runs (72 to 73 atoms): 2,503 to 3,808 s each on 16 vCPUs (AMD EPYC, Intel Xeon).", "rev-vdW-DF2 test for spin in VASP (72 atoms): 2,730 s on 16 vCPUs (Intel Xeon).", "rev-vdW-DF2 test for spin, force constants of a guest, and single point without it in VASP, 4 runs (73 atoms): 2,313 to 3,602 s each on 16 vCPUs (AMD EPYC, Intel Xeon).", "rev-vdW-DF2 search for a saddle in VASP, with the learned potential PET-MAD choosing the steps, 5 runs (73 atoms): 1,835 to 2,870 s each on 16 vCPUs (AMD EPYC, Intel Xeon).", "rev-vdW-DF2 band between two minima in VASP, with the learned potential PET-MAD choosing the steps (73 atoms): 13,412 s on 32 vCPUs (AMD EPYC).", "rev-vdW-DF2 relaxations from a saddle's two sides in VASP, with the learned potential PET-MAD choosing the steps (73 atoms): 3,332 s on 16 vCPUs (AMD EPYC).", "rev-vdW-DF2 relaxation of a molecule, and its single points in four functionals, in VASP, 2 runs (2 to 3 atoms): 132 to 206 s each on 16 vCPUs (AMD EPYC)."]}